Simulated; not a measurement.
{"material": "amorphous SiO₂/largely crystalline HfO₂ with an oxide layer of 50% Hg and 50% Zr", "family": "dipole layers between amorphous silica and largely crystalline hafnia", "design": {"dopant": "Zr", "codopant": "Hg", "share": 50}, "added_cations_1e14_per_cm2": {"Hg": 3.63, "Zr": 3.63}, "method": "Learned potentials made this structure. NEP89 quenched the two films, and PET-MAD relaxed them, and then, with every mass set to 25 u, melted the middle of the stack at 5000 K, held it at 3200 K for 4.5 ps, cooled it to 1400 K in 9 ps and then to 100 K, and relaxed it. r²SCAN at 500 eV (PAW, Γ point, dipole correction) then relaxed it for up to 12 steps, towards 0.12 eV/Å. Atoms tagged 0 stayed where the potentials put them, and those tagged 2 moved as one body. The undoped stacks' and crystalline oxides' values were calculated beforehand in the DFT code, with the same PAW files. A threshold shift is the vacuum step of a blank, which is the same stack with a layer of HfO₂, less this stack's.", "check_against_measurements": "This method missed its check: for six elements, differences between mean shifts were 0.32 V off, where 0.25 was allowed and predicting no change gives 0.44. That supports a large change's direction, and not its size. The other quantities are unchecked. No measured shift was compared for Hg. No measured shift was compared for Zr.", "limits": "There is no silicon channel, gate metal or fixed charge, and the layer was put at the interface by hand. The potentials have no explicit long-range electrostatics. PET-MAD's energies favour large dipoles more than r²SCAN's do, so it probably exaggerates differences between layers. The slab's free faces can set its gap. The melt's height is fixed by an assumed volume for each oxide, which the added thickness mostly repeats.", "note": "This is one small glass. Its step scatters from glass to glass by 0.6 to 1.2 V, depending on the layer, so only the mean of many is a prediction. A state's shares are as the DFT code divides it among the atoms, and another division would give other shares.", "zero_of_the_shifts": "The blank only adds HfO₂ to HfO₂, which should shift nothing, yet its vacuum step lies 0.26 ± 0.05 V from that of the stack with no layer, for an unknown cause. So the zero of these shifts is unsure by about that much, and those from the blank were mostly more negative than the measured ones.", "r2SCAN": {"vacuum_step_hafnia_less_silica_eV": -1.645, "slab_gap_eV": 3.216, "highest_filled_state_shares": {"O": 0.95, "Si": 0.0, "Hf": 0.04, "Hg": 0.0, "Zr": 0.0}, "lowest_empty_state_shares": {"O": 0.51, "Si": 0.01, "Hf": 0.04, "Hg": 0.42, "Zr": 0.02}, "threshold_shift_V": 0.052, "largest_force_left_eV_per_angstrom": 0.081, "dopants": {"Hg": {"effective_coordination_number": 2.11, "oxygen_bond_angstrom": 2.033, "share_of_its_oxygens_on_Si": 0.33, "share_of_its_oxygens_on_Hf": 0.5}, "Zr": {"effective_coordination_number": 4.86, "oxygen_bond_angstrom": 2.043, "share_of_its_oxygens_on_Si": 0.15, "share_of_its_oxygens_on_Hf": 0.7}}, "Si_O_Si_bridges": 46, "oxygens_on_one_Si": 5, "O_O_bonds": 0}, "structure_from_the_learned_potentials": {"cell_angstrom": [10.5, 10.5, 29.0], "elements": "O O O Si O O Si O O Si Si Si O O Si Si O Si O Si O Si Si Si O O Si O Si O O O Si Si O O Si O O Si O O Si O O O O O O O O O O Si O Si Si O O Si O O O O O O O O Si O O O O O O O Hf Hf Hf Hf Hf Hf O Hf O Hf O O O O Hf O Hf O O O Hf O O Hf O O O O O O Hf Hf O O O O Hf Hf O O O O O O O O O O Hf O O O O O Hf Hf Hf Hf O Hf O Hf O O O O O Hf Hg O O O Zr Zr Zr Hg Hg O O Hg O O O Zr O O O O", "tags": "10010000100000111011110111110010001010000100001011110011000110000111010121122221211111121222112222112211111121212121211121222121221122221212122111111111111111111111", "positions_angstrom": [[1.232, 10.231, 12.694], [1.394, 6.51, 7.395], [8.62, 4.161, 5.137], [0.807, 6.594, 10.888], [8.257, 10.079, 8.677], [5.277, 7.773, 5.609], [3.845, 8.242, 6.177], [9.301, 0.424, 6.576], [4.98, 8.405, 10.082], [4.896, 7.31, 8.888], [1.675, 0.043, 8.763], [8.517, 4.153, 8.265], [9.757, 8.275, 7.309], [2.667, 0.768, 7.726], [8.596, 10.042, 10.244], [6.684, 1.507, 11.09], [6.56, 2.15, 12.561], [6.628, 7.547, 6.463], [4.598, 5.917, 9.661], [2.606, 0.06, 11.834], [3.875, 2.151, 9.7], [7.822, 8.15, 12.45], [4.367, 3.67, 6.18], [5.211, 9.226, 11.448], [10.16, 9.82, 10.643], [0.859, 7.807, 11.949], [8.736, 5.26, 11.243], [3.772, 9.501, 12.198], [2.022, 5.938, 6.012], [6.277, 7.185, 8.03], [7.796, 8.823, 10.9], [3.202, 4.806, 6.046], [3.911, 0.792, 6.715], [8.727, 9.536, 7.226], [6.385, 2.433, 9.754], [3.847, 7.892, 7.781], [0.09, 9.214, 12.096], [3.892, 2.138, 5.757], [4.679, 3.568, 7.769], [0.535, 7.675, 8.115], [0.061, 2.708, 6.306], [8.47, 3.94, 12.115], [7.195, 4.681, 5.808], [7.486, 8.92, 6.395], [1.434, 8.998, 8.359], [0.747, 5.16, 5.295], [9.235, 8.958, 12.947], [3.81, 9.864, 5.934], [0.076, 7.085, 9.536], [8.219, 0.983, 10.901], [6.14, 8.455, 12.586], [3.015, 1.609, 12.147], [7.202, 4.192, 7.346], [10.064, 4.243, 5.957], [8.056, 6.566, 11.957], [3.794, 5.631, 11.061], [5.148, 2.332, 8.698], [7.341, 6.294, 5.746], [0.371, 0.977, 8.562], [3.003, 2.724, 10.912], [2.264, 10.485, 10.261], [2.702, 7.331, 5.423], [9.688, 4.899, 7.408], [8.979, 2.593, 8.382], [5.714, 4.137, 5.33], [2.298, 6.102, 10.681], [3.76, 4.059, 11.435], [8.349, 4.922, 9.693], [9.943, 1.676, 7.43], [4.399, 6.384, 12.347], [5.21, 1.019, 7.711], [5.732, 0.2, 11.029], [9.942, 0.814, 23.863], [6.227, 2.795, 15.569], [4.239, 5.22, 15.06], [1.192, 3.207, 21.847], [2.945, 4.624, 22.328], [1.192, 1.962, 23.435], [8.198, 7.206, 23.438], [4.42, 3.579, 16.073], [6.444, 4.625, 22.327], [8.196, 3.274, 19.714], [6.723, 4.926, 13.883], [7.068, 8.458, 16.363], [1.468, 2.987, 10.478], [3.534, 8.668, 16.305], [7.854, 4.27, 18.059], [8.204, 8.456, 21.855], [6.922, 6.404, 16.546], [1.194, 5.735, 22.048], [9.945, 9.87, 22.341], [1.196, 8.456, 21.854], [9.931, 0.471, 18.241], [9.316, 4.225, 15.117], [9.948, 8.503, 23.817], [2.944, 8.505, 23.811], [8.193, 1.959, 23.433], [2.942, 3.257, 23.803], [9.756, 1.81, 19.718], [2.887, 5.847, 18.56], [9.943, 3.255, 23.808], [4.693, 0.486, 22.044], [9.868, 9.556, 20.077], [9.981, 4.284, 20.207], [3.997, 9.659, 17.948], [0.897, 1.866, 17.788], [6.576, 5.831, 18.442], [1.1, 3.061, 19.655], [4.695, 5.739, 22.04], [2.9, 1.904, 19.487], [6.441, 3.256, 23.799], [2.985, 4.382, 20.153], [2.942, 9.873, 22.337], [2.708, 0.944, 17.47], [2.948, 6.062, 23.856], [6.342, 4.411, 20.179], [8.196, 0.483, 22.048], [6.366, 10.307, 16.34], [1.21, 9.905, 18.123], [6.535, 1.999, 19.218], [2.943, 0.816, 23.859], [8.659, 1.492, 17.119], [1.191, 0.484, 22.05], [4.691, 3.212, 21.844], [6.443, 9.874, 22.336], [4.588, 6.752, 19.301], [6.445, 6.062, 23.855], [1.439, 4.405, 18.113], [8.199, 3.207, 21.846], [8.196, 5.736, 22.044], [8.055, 8.56, 19.575], [4.655, 3.025, 19.556], [4.692, 1.962, 23.429], [4.696, 7.209, 23.434], [9.944, 6.06, 23.86], [9.945, 4.622, 22.332], [2.712, 2.503, 15.831], [1.195, 7.207, 23.439], [4.636, 4.479, 17.935], [6.446, 8.504, 23.808], [2.985, 9.534, 20.281], [4.694, 8.461, 21.852], [6.441, 0.816, 23.857], [1.252, 8.752, 19.761], [0.979, 2.132, 14.745], [5.155, 8.072, 15.349], [10.351, 5.421, 11.435], [1.503, 6.912, 19.429], [4.784, 8.716, 19.627], [5.449, 6.437, 14.03], [6.682, 1.534, 17.143], [10.482, 4.325, 16.748], [0.084, 2.495, 11.859], [6.36, 8.163, 18.256], [4.561, 1.966, 17.567], [8.755, 6.142, 14.813], [2.719, 7.025, 16.944], [2.58, 10.284, 15.8], [7.607, 7.748, 14.282], [7.681, 3.22, 13.812], [8.682, 9.204, 17.695], [8.041, 6.654, 19.497], [6.475, 9.655, 20.252], [9.709, 1.979, 13.698]]}, "structure_after_r2SCAN": {"cell_angstrom": [10.5, 10.5, 29.0], "elements": "O O O Si O O Si O O Si Si Si O O Si Si O Si O Si O Si Si Si O O Si O Si O O O Si Si O O Si O O Si O O Si O O O O O O O O O O Si O Si Si O O Si O O O O O O O O Si O O O O O O O Hf Hf Hf Hf Hf Hf O Hf O Hf O O O O Hf O Hf O O O Hf O O Hf O O O O O O Hf Hf O O O O Hf Hf O O O O O O O O O O Hf O O O O O Hf Hf Hf Hf O Hf O Hf O O O O O Hf Hg O O O Zr Zr Zr Hg Hg O O Hg O O O Zr O O O O", "tags": "10010000100000111011110111110010001010000100001011110011000110000111010121122221211111121222112222112211111121212121211121222121221122221212122111111111111111111111", "positions_angstrom": [[1.194, 10.205, 12.665], [1.394, 6.51, 7.395], [8.62, 4.161, 5.137], [0.752, 6.556, 10.877], [8.257, 10.079, 8.677], [5.277, 7.773, 5.609], [3.845, 8.242, 6.177], [9.301, 0.424, 6.576], [4.924, 8.353, 10.108], [4.896, 7.31, 8.888], [1.675, 0.043, 8.763], [8.517, 4.153, 8.265], [9.757, 8.275, 7.309], [2.667, 0.768, 7.726], [8.588, 9.977, 10.232], [6.637, 1.438, 10.965], [6.365, 2.042, 12.42], [6.628, 7.547, 6.463], [4.56, 5.895, 9.61], [2.573, 0.077, 11.832], [3.902, 2.156, 9.732], [7.77, 8.13, 12.404], [4.367, 3.67, 6.18], [5.174, 9.25, 11.412], [10.156, 9.794, 10.627], [0.821, 7.762, 11.956], [8.663, 5.225, 11.234], [3.762, 9.552, 12.193], [2.022, 5.938, 6.012], [6.277, 7.185, 8.03], [7.833, 8.702, 10.818], [3.202, 4.806, 6.046], [3.911, 0.792, 6.715], [8.727, 9.536, 7.226], [6.431, 2.434, 9.679], [3.847, 7.892, 7.781], [0.056, 9.176, 12.08], [3.892, 2.138, 5.757], [4.679, 3.568, 7.769], [0.535, 7.675, 8.115], [0.061, 2.708, 6.306], [8.363, 3.866, 12.028], [7.195, 4.681, 5.808], [7.486, 8.92, 6.395], [1.434, 8.998, 8.359], [0.747, 5.16, 5.295], [9.19, 8.929, 12.915], [3.81, 9.864, 5.934], [0.048, 7.082, 9.528], [8.176, 0.903, 10.9], [6.166, 8.611, 12.539], [2.949, 1.629, 12.156], [7.202, 4.192, 7.346], [10.064, 4.243, 5.957], [7.985, 6.519, 11.973], [3.745, 5.628, 11.004], [5.148, 2.332, 8.698], [7.341, 6.294, 5.746], [0.371, 0.977, 8.562], [2.969, 2.728, 10.904], [2.257, 10.5, 10.258], [2.702, 7.331, 5.423], [9.688, 4.899, 7.408], [8.979, 2.593, 8.382], [5.714, 4.137, 5.33], [2.237, 6.067, 10.637], [3.705, 4.069, 11.432], [8.315, 4.943, 9.668], [9.943, 1.676, 7.43], [4.348, 6.413, 12.269], [5.21, 1.019, 7.711], [5.682, 0.154, 10.798], [9.517, 0.5, 23.524], [5.894, 2.554, 15.284], [3.849, 4.869, 14.768], [0.768, 2.893, 21.508], [2.521, 4.31, 21.989], [0.768, 1.648, 23.096], [7.774, 6.892, 23.099], [4.056, 3.225, 15.767], [6.02, 4.312, 21.989], [7.793, 3.043, 19.384], [6.543, 4.751, 13.708], [6.652, 8.304, 16.09], [1.444, 2.975, 10.427], [3.077, 8.395, 15.951], [7.346, 3.921, 17.665], [7.779, 8.142, 21.516], [6.323, 6.142, 16.129], [0.77, 5.421, 21.709], [9.521, 9.557, 22.002], [0.772, 8.142, 21.516], [9.523, 0.183, 17.926], [9.048, 4.085, 14.889], [9.524, 8.189, 23.478], [2.519, 8.191, 23.472], [7.769, 1.646, 23.094], [2.518, 2.943, 23.464], [9.32, 1.533, 19.39], [2.514, 5.554, 18.224], [9.518, 2.942, 23.469], [4.269, 0.172, 21.705], [9.452, 9.256, 19.76], [9.582, 4.007, 19.846], [3.587, 9.335, 17.602], [0.516, 1.568, 17.511], [6.132, 5.547, 18.059], [0.702, 2.741, 19.342], [4.271, 5.425, 21.701], [2.51, 1.604, 19.201], [6.017, 2.942, 23.46], [2.602, 4.093, 19.834], [2.518, 9.559, 21.998], [2.326, 0.648, 17.186], [2.524, 5.748, 23.517], [5.93, 4.144, 19.843], [7.772, 0.169, 21.71], [5.981, 10.125, 16.072], [0.793, 9.598, 17.802], [6.175, 1.715, 18.938], [2.519, 0.502, 23.52], [8.328, 1.22, 16.739], [0.767, 0.17, 21.711], [4.267, 2.899, 21.506], [6.019, 9.56, 21.997], [4.199, 6.447, 18.978], [6.021, 5.749, 23.516], [1.133, 4.067, 17.822], [7.775, 2.893, 21.508], [7.772, 5.422, 21.705], [7.645, 8.231, 19.268], [4.256, 2.737, 19.245], [4.268, 1.648, 23.09], [4.272, 6.895, 23.095], [9.52, 5.747, 23.521], [9.521, 4.308, 21.994], [2.348, 2.183, 15.587], [0.771, 6.894, 23.1], [4.235, 4.187, 17.603], [6.022, 8.191, 23.469], [2.563, 9.226, 19.936], [4.27, 8.147, 21.513], [6.017, 0.502, 23.518], [0.83, 8.441, 19.432], [0.648, 1.842, 14.5], [4.77, 7.924, 15.072], [10.281, 5.397, 11.437], [1.104, 6.619, 19.046], [4.367, 8.411, 19.297], [5.179, 6.111, 14.06], [6.358, 1.341, 16.872], [10.206, 4.049, 16.47], [-0.069, 2.432, 11.652], [5.969, 7.847, 17.961], [4.197, 1.672, 17.292], [8.529, 6.013, 14.665], [2.365, 6.689, 16.583], [2.136, 10.028, 15.502], [7.541, 7.723, 14.241], [7.494, 3.044, 13.672], [8.254, 8.968, 17.418], [7.666, 6.326, 19.078], [6.053, 9.343, 19.921], [9.43, 1.79, 13.43]]}, "run_times": ["melt and quench of 2 cells with the learned potential PET-MAD, 64 runs (164 atoms): 2,432 to 6,068 s each on 4 vCPUs (AMD EPYC, Intel Xeon).", "r²SCAN relaxation, 117 runs (164 atoms): 139 to 2,108 s each on 16 vCPUs (AMD EPYC, Intel Xeon).", "HSE06 single point, 2 runs (164 atoms): 415 to 482 s each on 16 vCPUs (AMD EPYC)."]}